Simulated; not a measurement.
{"reaction": "In(NMe2)3 → In(NMe2)2 + NMe2", "what": "Loss of NMe2 from tris(dimethylamido)indium as a radical, in the gas", "ligands": {"NMe2": "dimethylamido"}, "about": "Each species is calculated as one uncharged molecule in vacuum, in its lowest form found, whatever its form in a real solid, liquid or vapour. Molecules are chosen to fill series, and some have never been made.", "series": ["Loss of NMe2 from M(NMe2)3 as a radical, in the gas", "Loss of X from In(NMe2)2X as a radical, in the gas", "Loss of X from InX3 as a radical, in the gas", "Loss of NMe2 from In(NMe2)2Z as a radical, in the gas", "Loss of NMe2 from In(NMe2)Z2 as a radical, in the gas", "Loss of NMe2 from In(NMe2)ₙMe₃₋ₙ as a radical, in the gas", "Loss of NMe2 from In(NMe2)ₙ(OH)₃₋ₙ as a radical, in the gas", "Loss of NMe2 from In(NMe2)ₙ(NH2)₃₋ₙ as a radical, in the gas", "Loss of NMe2 from In(NMe2)ₙ(OiPr)₃₋ₙ as a radical, in the gas", "Loss of NMe2 from In(NMe2)ₙCl₃₋ₙ as a radical, in the gas", "Loss of NMe2 from In(NMe2)ₙH₃₋ₙ as a radical, in the gas", "Loss of NMe2 from In(NMe2)ₙ as a radical, in the gas"], "method": {"program": "The DFT code, in Gaussian basis sets, with all electrons and scalar relativity (X2C).", "structures": "Shapes, conformers and spins were searched with the learned potential OrbMol-v2. The lowest few of each spin were then relaxed in PBE0-D3(BJ), which also gave the harmonic vibrations. That used x2c-TZVPPall on C and H, and the energies' basis on other atoms.", "energies": "Single points on those structures, each with a search for lower electronic states, in x2c-TZVPPall (quadruple zeta from K on) with added diffuse functions, and with no counterpoise correction. Open shells are unrestricted, and so is a singlet where that lowers it. Each species has the spin that is lowest in ωB97M-V, which is the main method. ωB97M(2) is a double hybrid.", "CCSD(T)": "On restricted Hartree–Fock orbitals, in x2c-TZVPPall, plus MP2's change on going to x2c-QZVPPall with added diffuse functions. Hf to Hg instead have cc-pwCVTZ-PP and cc-pwCVQZ-PP, with core potentials. The valence is correlated, with any shells just under it, and the rest is frozen. It isn't extrapolated to a complete basis.", "thermal_terms": "An ideal gas at 1 bar, of rigid rotors with PBE0-D3(BJ)'s unscaled harmonic vibrations. The entropy of modes under about 100 cm⁻¹ is damped by Grimme's formula. Only one conformer counts, so entropies and free energies of floppy molecules are rough. All the methods share these terms, and the spin–orbit shift.", "charges_and_bond_orders": "Intrinsic charges and spin populations come from the DFT code's own form of intrinsic atomic orbitals, and bond orders are Wiberg–Mayer indices in similar orbitals.", "spin_orbit_coupling": "Its shift is that of self-consistent two-component PBE0, in a triple-zeta basis with spin–orbit core potentials on heavy atoms. A light degenerate radical has its first-order lowering instead, and a free F, Cl or Br atom has its hydride's shift plus that lowering (an atom's from the DFT code's built-in PBE atom)."}, "check_against_measurements": "This reaction counts as unchecked, as the check had too few cases like it. On 36 measured main-group bond enthalpies (nearly all to H, halogens or alkyls, and none of them to Ga or In), ωB97M-V is off by a mean of 10 kJ/mol (3.1%), and passes the marks that were set beforehand.", "check_of_the_search": "Of 139 random reactions that were searched again, with 2.5 times the effort and other random starts, 0 of 263 species and 2 of 32 saddles came out over 4 kJ/mol lower. The largest fall in a barrier was 41 kJ/mol (13%). The reaction enthalpies moved by a mean of 0.1 kJ/mol (0.04%). That leaves out 1 whose repeat hadn't ended.", "doubts": ["Some of these results are doubtful; see the notes after them."], "products_less_reactants": {"enthalpy_at_298_K_kJ_per_mol": {"ωB97M-V": 232.4, "PBE0-D3(BJ)": 206.3, "r²SCAN-D4": 180.1, "ωB97M(2)": 237.4, "CCSD(T)": 234.0}, "agreement": "The 5 values agree on its sign. They span 57 kJ/mol, or 25% of ωB97M-V's.", "its_parts_kJ_per_mol": {"ωB97M-V electronic energy": 245.1, "spin–orbit shift": 0.1, "PBE0-D3(BJ) zero-point energy": -13.7, "heating to 298 K": 0.9}, "PBE0-D3(BJ)_entropy_at_298_K_J_per_mol_K": 196, "ωB97M-V_Gibbs_energy_at_1_bar_kJ_per_mol": {"298 K": 174, "500 K": 132, "700 K": 90}, "D3(BJ)_dispersion's_part_of_PBE0's_value_kJ_per_mol": 13.3}, "the_broken_bond_in_PBE0-D3(BJ)": {"ligand": "NMe2", "distances_Å": {"In–N": 2.021}, "bond_order": 0.87, "relaxed_force_constant_N_per_m": 252, "ligand's_intrinsic_charge_e": -0.35, "ligand's_Bader_charge_e": -0.54, "electronic_energy_to_part_the_unrelaxed_fragments_kJ_per_mol": 234, "their_relaxation_afterwards_kJ_per_mol": {"the rest": -15, "the ligand": -1}}, "ceilings_on_the_rate": {"method": "A rough ceiling, as no path was searched: the equilibrium constant, times the rate at which the two products would rejoin if every collision of hard spheres 5 Å across did so, and at most kT/h. A barrier to rejoining, a change of spin or the need to line up makes the real rate lower, perhaps by powers of ten. It's the forward rate alone, in the high-pressure limit, so a small molecule at a reactor's pressure can be far slower, and a surface far faster. The rates aren't checked against measurements, and an error of 10 kJ/mol changes one 8-fold at 300 °C. The methods share their entropies, whose error can be tenfold too, and isn't in the spread.", "200 °C": {"log10_of_the_rate_per_s": {"ωB97M-V": -5.4, "PBE0-D3(BJ)": -2.5, "r²SCAN-D4": 0.4, "ωB97M(2)": -5.9, "CCSD(T)": -5.6}, "spread_across_methods_in_powers_of_ten": 6.3, "in_ωB97M-V": {"set_by": "the products' parting", "ΔH_kJ_per_mol": 231, "log10_of_the_prefactor_of_exp(−ΔH/RT)_per_s": 20.1}}, "300 °C": {"log10_of_the_rate_per_s": {"ωB97M-V": -0.9, "PBE0-D3(BJ)": 1.5, "r²SCAN-D4": 3.9, "ωB97M(2)": -1.3, "CCSD(T)": -1.0}, "spread_across_methods_in_powers_of_ten": 5.2, "in_ωB97M-V": {"set_by": "the products' parting", "ΔH_kJ_per_mol": 230, "log10_of_the_prefactor_of_exp(−ΔH/RT)_per_s": 20.1}}, "400 °C": {"log10_of_the_rate_per_s": {"ωB97M-V": 2.3, "PBE0-D3(BJ)": 4.3, "r²SCAN-D4": 6.4, "ωB97M(2)": 1.9, "CCSD(T)": 2.2}, "spread_across_methods_in_powers_of_ten": 4.4, "in_ωB97M-V": {"set_by": "the products' parting", "ΔH_kJ_per_mol": 229, "log10_of_the_prefactor_of_exp(−ΔH/RT)_per_s": 20.1}}}, "species": [{"species": "In(NMe2)3", "name": "tris(dimethylamido)indium", "formula": "C6H18InN3", "spin": "singlet", "starts_relaxed": {"by the learned potential": 32, "by DFT, until clearly higher": 1}, "in_PBE0-D3(BJ)": {"bonds_to_the_centre": [{"ligand": "NMe2", "count": 3, "distances_Å": {"In–N": 2.021}, "bond_order": 0.87, "relaxed_force_constant_N_per_m": 252, "ligand's_intrinsic_charge_e": -0.35}], "angles_degrees": {"N–In–N": [120]}, "centre's_charge_e": {"intrinsic": 1.05, "Bader": 1.61}, "dipole_moment_D": 0.61, "highest_filled_level_eV": -5.65, "orbital_gap_eV": 4.82, "zero_point_energy_kJ_per_mol": 639.2, "entropy_at_298_K_J_per_mol_K": 523, "strongest_harmonic_infrared_bands_[cm⁻¹,km/mol]": [[1002, 359], [1242, 209], [2948, 750], [2982, 362], [3100, 131]], "atoms_Å": "In 0.000 0.000 0.000; C -2.950 -0.633 -0.400; N -1.736 -0.996 0.280; C -1.970 -1.857 1.408; H -3.485 -1.529 -0.749; H -3.651 -0.075 0.242; H -2.742 -0.019 -1.278; H -1.037 -2.119 1.909; H -2.451 -2.797 1.095; H -2.631 -1.398 2.161; C 1.824 -2.229 0.982; N 1.746 -0.865 0.533; C 2.930 -0.112 0.848; H 2.691 -2.739 0.536; H 1.933 -2.315 2.076; H 0.935 -2.792 0.691; H 3.818 -0.553 0.369; H 3.135 -0.078 1.930; H 2.849 0.919 0.499; C -1.065 2.628 -1.130; N 0.019 1.682 -1.119; C 1.229 2.224 -1.675; H -0.836 3.541 -0.557; H -1.301 2.947 -2.156; H -1.973 2.196 -0.705; H 1.068 2.561 -2.710; H 1.608 3.093 -1.113; H 2.022 1.474 -1.701"}}, {"species": "In(NMe2)2", "name": "bis(dimethylamido)indium", "formula": "C4H12InN2", "spin": "doublet", "⟨S²⟩_in_ωB97M-V": 0.765, "starts_relaxed": {"by the learned potential": 32, "by DFT, until clearly higher": 1}, "in_PBE0-D3(BJ)": {"bonds_to_the_centre": [{"ligand": "NMe2", "count": 2, "distances_Å": {"In–N": 2.11}, "bond_order": 0.89, "relaxed_force_constant_N_per_m": 100, "ligand's_intrinsic_charge_e": -0.27}], "angles_degrees": {"N–In–N": [103]}, "centre's_charge_e": {"intrinsic": 0.55, "Bader": 0.89}, "centre's_intrinsic_spin_population": 0.42, "dipole_moment_D": 0.01, "highest_filled_level_eV": -5.43, "orbital_gap_eV": 2.42, "zero_point_energy_kJ_per_mol": 422.8, "entropy_at_298_K_J_per_mol_K": 440, "strongest_harmonic_infrared_bands_[cm⁻¹,km/mol]": [[967, 51], [1119, 113], [1444, 134], [2954, 794], [2990, 161]], "atoms_Å": "In 0.000 0.000 0.000; C 2.932 1.021 -0.146; N 1.710 1.076 0.610; C 1.530 2.359 1.241; H 3.005 1.802 -0.919; H 3.795 1.158 0.523; H 3.045 0.052 -0.637; H 0.587 2.391 1.792; H 1.542 3.202 0.532; H 2.345 2.541 1.958; C -0.682 -0.234 2.989; N -1.245 0.083 1.700; C -2.635 -0.278 1.624; H -1.192 0.344 3.774; H -0.785 -1.295 3.263; H 0.379 0.024 3.021; H -3.215 0.298 2.361; H -2.824 -1.342 1.836; H -3.043 -0.056 0.636"}}, {"species": "NMe2", "name": "dimethylaminyl radical", "formula": "C2H6N", "smiles": "C[N]C", "spin": "doublet", "⟨S²⟩_in_ωB97M-V": 0.754}], "notes_on_the_results": {"doubts": ["The DFT code warned of In(NMe2)2 in CCSD(T) (large singles), so that method's value is less sure."]}, "run_times": ["search over shapes, conformers and spins, with the learned potential OrbMol-v2, 3 runs (9 to 28 atoms): 11 to 223 s each on 4 vCPUs (AMD EPYC).", "PBE0-D3(BJ) relaxations and vibrations, in the DFT code (28 atoms): 216 s on 16 vCPUs (AMD EPYC).", "single points in four functionals, with PBE0's charges and bond orders, in the DFT code (28 atoms): 156 s on 16 vCPUs (AMD EPYC).", "PBE0-D3(BJ) relaxations and vibrations, in the DFT code (19 atoms): 349 s on 8 vCPUs (AMD EPYC).", "single points in four functionals, with PBE0's charges and bond orders, in the DFT code (19 atoms): 111 s on 8 vCPUs (AMD EPYC).", "PBE0-D3(BJ) relaxations and vibrations, in the DFT code (9 atoms): 16 s on 4 vCPUs (AMD EPYC).", "single points in four functionals, with PBE0's charges and bond orders, in the DFT code (9 atoms): 31 s on 4 vCPUs (AMD EPYC).", "PBE0 single points without and with spin–orbit coupling, in the DFT code, 2 runs (19 to 28 atoms): 24 to 69 s each on 8 vCPUs (AMD EPYC).", "CCSD(T) in a triple-zeta basis, and MP2 in a quadruple-zeta one, in the DFT code (28 atoms): 35 s on one H200.", "CCSD(T) in a triple-zeta basis, and MP2 in a quadruple-zeta one, in the DFT code, in which at least one calculation stopped for want of memory (19 atoms): 329 s on 16 vCPUs (AMD EPYC).", "CCSD(T) in a triple-zeta basis, and MP2 in a quadruple-zeta one, in the DFT code (19 atoms): 1,961 s on 32 vCPUs (AMD EPYC).", "PBE0 single points without and with spin–orbit coupling, in the DFT code (9 atoms): 23 s on 4 vCPUs (AMD EPYC).", "CCSD(T) in a triple-zeta basis, and MP2 in a quadruple-zeta one, in the DFT code (9 atoms): 28 s on 8 vCPUs (AMD EPYC).", "PBE0-D3(BJ) single points of the two unrelaxed fragments, in the DFT code (19 atoms): 19 s on 8 vCPUs (AMD EPYC)."]}